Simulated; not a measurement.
{"formula": "Ti2TaPb", "space_group": "P4/mmm", "property": "orbital make-up of the electronic states", "method": {"name": "r²SCAN, with Löwdin's projections of the states", "program": "our DFT code", "known_error": "In our tests on 61 crystals, our DFT code and VASP agreed within 0.05 eV on a centre and 1 point on a share nine times in ten, but another choice of orbitals often changes a share by 10 to 60% of itself, and typically moves a centre by 0.1 eV, or by 0.3 for an early metal's d and 0.7 for a metal's p."}, "notes": ["Our DFT code projects the states on free atoms' orbitals, made orthogonal by Löwdin's method, and our own script averages over energy, so counts and shares are approximate.", "A shell's centre is the mean energy of the middle 80% of its filled states, over all its element's atoms, and its marks are the means around their 10% and 90% points. Its count includes its share of the bonds, so a formally empty shell has one too.", "Energies are from the Fermi level, and states are counted down to −17 eV. A shell may have gaps between its marks, so its centre is a mean and needn't be a level. Weight in a distant band can pull a mark far out, and the centre too.", "Densities of states are of both spins, and are converged to about 5%, except beside narrow peaks and in dips. Those at the Fermi level are averaged over about 0.1 eV, so beside a steep edge they take in its tail.", "The rest of the states lies in shells that aren't named, such as most elements' outer s, or in no orbital, as between the atoms. Most metals' empty p shells aren't projected on, so their neighbours' counts and shares take in part of that weight.", "These states are calculated without spin–orbit coupling, which would split Pb 6p and Ta 5d."], "structure": {"cell": {"a": 3.443, "c": 6.301}, "sites": [["Ti", "2g", 0, 0, 0.23], ["Ta", "1c", 0.5, 0.5, 0], ["Pb", "1d", 0.5, 0.5, 0.5]], "relaxed_in": "r²SCAN", "starting_structure": "a calculated one from the Open Quantum Materials Database"}, "values": {"filled_shells": {"Ti 3d": {"electrons_per_atom": 2.9, "centre_eV": -1.33, "lower_mark_eV": -3.4, "upper_mark_eV": -0.3}, "Ta 5d": {"electrons_per_atom": 4.2, "centre_eV": -1.42, "lower_mark_eV": -3.2, "upper_mark_eV": -0.4}, "Pb 6s": {"electrons_per_atom": 1.5, "centre_eV": -9.46, "lower_mark_eV": -10.9, "upper_mark_eV": -5.7}, "Pb 6p": {"electrons_per_atom": 3.0, "centre_eV": -3.06, "lower_mark_eV": -6.0, "upper_mark_eV": -0.8}}, "states_at_the_fermi_level_per_eV_per_atom": 0.61, "mean_states_per_eV_per_atom_in_ranges_from_the_fermi_level": {"−1.5 to 0 eV": 1.23, "−0.3 to 0 eV": 0.71, "0 to 0.3 eV": 0.6, "0 to 1.5 eV": 0.88}, "shares_at_the_fermi_level_percent": {"Ti 3d": 66, "Ta 5d": 21, "Pb 6p": 8, "the rest": 4}, "states_at_the_fermi_level_per_eV_per_atom_of_its_element": {"Ti 3d": 0.8, "Ta 5d": 0.52, "Pb 6s": 0.01, "Pb 6p": 0.19}}, "ground_state": {"method": "r²SCAN", "program": "our DFT code", "energy_above_hull_meV_per_atom": 10, "magnetic_order": "none"}, "notes_on_the_results": {"notes": ["Within 1.5 eV of the Fermi level the density of states, per eV and atom and averaged over about 0.1 eV, is highest (1.87) at −0.80 eV. It stays above half of that from −1.28 to −0.33 eV. Within 1.5 eV of the Fermi level it is lowest (0.59) at +0.10 eV."]}, "run_times": {"this_property": ["Our DFT code, r²SCAN single point with density of states (4 atoms, 600 k-points, 3,971-point k-mesh for the density of states): 31 s on 4 vCPUs (Intel Xeon)."]}}